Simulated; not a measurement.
{"step": "H in the O vacancy + H on a nearby anion → the vacancy + H₂, in a cell of charge +2", "site": "a vacancy of O", "place": "5.3 Å into the amorphous Al₂O₃ from interface 1, ZnO(11-20) under amorphous Al₂O₃", "stack": "amorphous Al₂O₃ on ZnO(11-20)", "series": ["the reactions of one O vacancy (at O215, a vacancy of O) in a stack of amorphous Al₂O₃ on ZnO(11-20), by the reagent", "the step H in the O vacancy + H on a nearby anion → the vacancy + H₂, in a cell of charge +2, at the O vacancy of amorphous Al₂O₃ in a stack of amorphous Al₂O₃ on ZnO(11-20), by its depth at interface 1, ZnO(11-20) under amorphous Al₂O₃"], "model": "The clean cell has 253 atoms and is 11.2 × 10.4 Å in the plane. It repeats 13 Å of ZnO and 12 Å of amorphous Al₂O₃, with no vacuum. The periodic stack has 13 Å of ZnO(11-20), at its own lattice, and 12 Å of amorphous Al₂O₃, with two abrupt interfaces and no hydrogen. The glass was melted and quenched between the crystal's faces, with springs to keep the crystal whole, on the learned potential NEP89, and then annealed on the learned potential PET-MAD, while a restraint kept the layers from polarising along the normal. This one was chosen from 8 that r²SCAN relaxed, by their energies, gaps, built-in fields and odd coordinations. r²SCAN aged it by keeping whichever of 210 local disturbances lowered it without ordering the glass further, and relaxed its atoms and its period. One that lowered it by 0.3 eV, at rough settings, wasn't kept. It is one model of many possible local structures. The disorder of so small a cell leaves a built-in field of about 0.7 V/nm in the film, in HSE06, which shifts its levels with depth.", "method": "Plane-wave PAW DFT in our DFT code, with waves that fade out about a cutoff of 510 eV and end at 561, the one k-point (¼, ¼, ¼) and 0.01 eV of Gaussian smearing. A model of springs sketched routes for this step, with its possible partners and the sides from which they meet. A learned potential followed those, and proposed 4 routes. The meta-GGA r²SCAN took a single point at each one's top, and relaxed the ends of each, with all atoms free in a fixed lattice. It ran a climbing-image nudged elastic band of five inner images on 2 of them, and the one with about the lowest top is given, with a preference for the named bonds and for low ends. The screened hybrid HSE06 then relaxed that route's ends and band again. The values in the double range-separated hybrid HISS are single points on HSE06's structures. A charge's periodic images are removed by this study's own solution of Komsa and Pasquarello's model for layered dielectrics. A band edge is the bulk's in the same functional, lined up by the potential in its layer. Every functional's start, top and end were solved with a search for lower electronic states. This is one step at one site of one model, and another mechanism can be lower. The energies have no vibrations, tunnelling or temperature.", "known_errors": "Against 10 measured activation energies of H₂'s reaction with dangling bonds and of the H's loss, with zero-point terms, HSE06 was 0.35 eV off on average (16% of their size). That missed our marks, but beat predicting no change between like cases. The others' mean misses were: HISS 0.36 eV (17%), r²SCAN 0.39 eV (18%). At the Si and Ge of a channel, its barriers counted from H₂ in the gas were on average 0.33 eV too low (21%), and its energies to free an H atom 0.48 eV too high (18%). Some of the measured barriers count from H₂ dissolved in the oxide, which could move that first error by 0.1 eV (6%) either way. Those are all in Si, SiGe, SiC or SiO₂, and no other material's, passivant's or step's energy was checked. In 162 cases drawn at random, a wider search from another seed found a top over 0.1 eV lower in r²SCAN for 11, by up to 1.05 eV (65% of its barrier). In 124 cases, VASP's r²SCAN barrier on the same structures differed by 0.01 eV on average (0.9%).", "notes": ["In r²SCAN another route's start, with the reactants placed otherwise, lies 0.19 eV under this one's, so the barrier from there is that much higher.", "The two paths differ in whether Al154–O180 changes, so some of the functionals' spread may come from that."], "conventions": "The reaction energy is the end's less the start's. Each is this route's own local minimum, with the reactants or the products side by side, and their lowest form can lie well under it. Atoms keep their numbers in the clean stack, but for added ones and the site's own H, which follow those, and z runs across the layers. Each near atom is given in one periodic image, so a bond may cross the cell's edge. An IAO charge is an atom's charge in our DFT code's intrinsic atomic orbitals. This thin cell's gap is wider than the bulk's, so it can hold a carrier on atoms that it would leave in a thick layer.", "bonds_in_HSE06": {"broken": ["O116–Al173", "Al145–O212", "Al148–H254", "Al154–O180", "Al178–O246", "O209–H255"], "formed": ["Al148–O212", "Al152–O246", "Al176–O207", "H254–H255"]}, "barrier_eV": {"HSE06": 0.24, "HISS": 0.3, "r²SCAN": 0.17}, "reverse_barrier_eV": {"HSE06": 0.85, "HISS": 0.97, "r²SCAN": 0.84}, "agreement_of_the_functionals": {"spread_of_the_barrier": "0.13 eV, or 54% of HSE06's barrier", "all_give_the_reaction_energy_one_sign": true}, "paths": {"HSE06": {"distance_along_it_angstrom": [0.0, 0.93, 1.72, 2.61, 3.38, 4.43, 5.02], "uncorrected_energy_eV": [0.0, 0.22, -0.07, -0.45, -0.5, -0.62, -0.65], "lengths_angstrom": {"O116–Al173": [2.24, 2.22, 2.15, 2.11, 2.17, 2.38, 2.64], "Al140–H254": [2.27, 2.64, 2.68, 2.8, 3.18, 3.63, 3.74], "Al145–O212": [1.91, 1.95, 2.09, 2.48, 2.51, 2.55, 2.57], "Al148–O212": [3.13, 2.8, 2.24, 1.88, 1.87, 1.87, 1.87], "Al148–H254": [1.67, 1.78, 2.15, 2.65, 3.03, 3.45, 3.58], "Al152–O246": [2.39, 2.24, 2.05, 1.96, 1.96, 1.95, 1.94], "Al154–O180": [2.26, 2.38, 2.42, 2.52, 2.55, 2.56, 2.58], "Al167–H254": [3.22, 3.05, 3.1, 3.0, 2.88, 2.84, 2.89], "Al176–O207": [2.79, 2.63, 2.57, 2.33, 2.17, 2.13, 2.13], "Al178–O246": [1.94, 2.15, 2.59, 2.92, 2.97, 3.02, 3.05], "O209–H255": [1.0, 1.36, 1.85, 2.14, 2.29, 2.7, 2.78], "H254–H255": [1.32, 0.88, 0.76, 0.75, 0.74, 0.75, 0.75]}}, "r²SCAN": {"distance_along_it_angstrom": [0.0, 0.81, 1.59, 2.46, 3.25, 4.09, 4.88], "uncorrected_energy_eV": [0.0, 0.15, -0.1, -0.49, -0.57, -0.72], "lengths_angstrom": {"O116–Al173": [2.22, 2.21, 2.15, 2.11, 2.17, 2.32, 2.63], "Al140–H254": [2.34, 2.63, 2.67, 2.79, 3.18, 3.53, 3.73], "Al145–O212": [1.92, 1.95, 2.1, 2.47, 2.51, 2.53, 2.57], "Al148–O212": [3.1, 2.81, 2.26, 1.89, 1.88, 1.88, 1.88], "Al148–H254": [1.67, 1.78, 2.17, 2.64, 3.04, 3.39, 3.59], "Al152–O246": [2.4, 2.27, 2.08, 1.97, 1.97, 1.96, 1.95], "Al167–H254": [3.19, 3.05, 3.09, 3.0, 2.86, 2.84, 2.89], "Al176–O207": [2.81, 2.67, 2.6, 2.4, 2.2, 2.15, 2.13], "Al178–O246": [1.95, 2.11, 2.51, 2.89, 2.94, 2.98, 3.02], "O209–H255": [1.02, 1.37, 1.86, 2.14, 2.31, 2.6, 2.81], "H254–H255": [1.27, 0.88, 0.76, 0.75, 0.74, 0.74, 0.75]}}}, "hydrogen's_vibrations_in_r²SCAN": {"moving_atoms_with_all_others_held": ["H254", "H255"], "harmonic_modes_per_cm": {"start": [618, 849, 1180, 1351, 1586, 2579], "top": [240, 532, 1011, 1175, 1510, 2518], "end": [358, 369, 418, 467, 652, 4340]}, "note": "The top's unstable mode needs atoms that are held here, so it isn't among these, and the top's zero-point term keeps a mode too many.", "zero_point_energy_to_add_eV": {"barrier": {"H": -0.073, "D": -0.052}, "reverse_barrier": {"H": 0.024, "D": 0.017}, "reaction_energy": {"H": -0.097, "D": -0.068}}}, "rates": {"about": "Estimates as (kT/h) exp(−barrier/kT), with any zero-point term above, and with no entropy or tunnelling. They are for atoms that already lie as at that end, so the supply of a reactant isn't in them. A barrier under 0.15 eV has none, nor has a path with no top between its ends, or an end that is held or that lies over a dip. The isotope ratio is from the harmonic partition functions of the modes above. An error of 0.1 eV is a factor of 18 at 125 °C, and of 6 at 400 °C.", "forward at 125 °C": {"log10_per_second": {"HSE06": 10.8, "HISS": 10.0}, "spread_in_decades": 0.8, "rate_over_that_with_D_for_every_moving_H": 1.5}, "forward at 400 °C": {"log10_per_second": {"HSE06": 11.9, "HISS": 11.4}, "spread_in_decades": 0.5, "rate_over_that_with_D_for_every_moving_H": 1.2}, "reverse at 125 °C": {"log10_per_second": {"HSE06": 1.9, "HISS": 0.3, "r²SCAN": 2.0}, "spread_in_decades": 1.7, "rate_over_that_with_D_for_every_moving_H": 1.1}, "reverse at 400 °C": {"log10_per_second": {"HSE06": 6.6, "HISS": 5.7, "r²SCAN": 6.7}, "spread_in_decades": 1.0, "rate_over_that_with_D_for_every_moving_H": 1.2}}, "electrons_in_HSE06": {"gap of ZnO, eV": 2.52, "start": {"iao_charges": {"H254": -0.28, "H255": 0.36, "Al167": 1.36, "Al148": 1.22, "Al140": 1.33, "O209": -0.78}}, "top": {"iao_charges": {"H254": -0.13, "H255": 0.21, "Al167": 1.35, "Al148": 1.3, "Al140": 1.35, "O209": -0.89}}, "end": {"iao_charges": {"H254": 0.04, "H255": 0.01, "Al167": 1.34, "Al148": 1.36, "Al140": 1.37, "O209": -0.93}}}, "ends_in_HSE06": {"start": [{"atom": "H254", "bonds_angstrom": {"Al148": 1.672}}, {"atom": "H255", "bonds_angstrom": {"O209": 1.002}}, {"atom": "Al167", "bonds_angstrom": {"O242": 1.742, "O209": 1.751, "O230": 1.769, "O116": 1.855}, "bond_angles_degrees": [95.6, 98.3, 103.5, 108.1, 109.4, 139.2]}, {"atom": "Al148", "bonds_angstrom": {"H254": 1.672, "O127": 1.798, "O243": 1.809, "O214": 1.83}, "bond_angles_degrees": [86.5, 98.1, 104.3, 107.5, 108.6, 147.8]}, {"atom": "Al140", "bonds_angstrom": {"O234": 1.752, "O243": 1.753, "O123": 1.756, "O220": 1.776}, "bond_angles_degrees": [90.7, 99.1, 105.2, 110.2, 120.9, 122.4]}, {"atom": "O209", "bonds_angstrom": {"H255": 1.002, "Al167": 1.751, "Al178": 1.814}, "bond_angles_degrees": [104.8, 106.1, 148.8]}], "end": [{"atom": "H254", "bonds_angstrom": {"H255": 0.746}}, {"atom": "H255", "bonds_angstrom": {"H254": 0.746}}, {"atom": "Al167", "bonds_angstrom": {"O209": 1.688, "O242": 1.755, "O230": 1.798, "O116": 1.887}, "bond_angles_degrees": [90.5, 106.4, 108.2, 108.5, 115.0, 124.7]}, {"atom": "Al148", "bonds_angstrom": {"O214": 1.823, "O127": 1.841, "O243": 1.845, "O212": 1.873, "O221": 2.167}}, {"atom": "Al140", "bonds_angstrom": {"O234": 1.731, "O243": 1.738, "O123": 1.739, "O220": 1.772}, "bond_angles_degrees": [92.1, 100.7, 108.5, 110.0, 110.4, 128.8]}, {"atom": "O209", "bonds_angstrom": {"Al178": 1.685, "Al167": 1.688}, "bond_angles_degrees": [145.4]}]}, "near_atoms_in_HSE06_angstrom": {"start": {"H255": [0.56, 0.16, 0.1], "H254": [-0.37, -0.79, 0.07], "O209": [0.96, 1.06, -0.04], "Al148": [-0.99, -0.75, -1.48], "Al167": [0.58, 1.99, 1.39], "Al178": [1.63, 1.02, -1.73], "O214": [0.21, 0.15, -2.53], "O243": [-0.49, -2.48, -1.61], "O127": [-2.32, 0.46, -1.53], "O242": [0.88, 0.88, 2.69], "O230": [-1.15, 2.38, 1.35], "Al140": [0.03, -3.02, -0.02], "O198": [2.94, -0.22, -1.27], "O221": [-2.82, -1.84, -0.38], "O234": [1.75, -2.77, 0.17], "O123": [-1.09, -3.01, 1.34], "O186": [-3.35, 0.73, 0.59], "O237": [3.37, 0.26, 1.26], "O246": [1.22, 2.9, -2.01], "O116": [1.15, 3.65, 0.8], "Al144": [-2.83, -2.6, 1.23], "Al131": [-3.84, -0.43, -0.92], "Al132": [-0.65, 4.29, 0.38], "Al130": [2.66, -3.37, -1.22], "Al129": [-1.72, 3.3, 2.77], "O125": [-1.85, -0.23, 4.28], "Al145": [-1.25, -4.12, -2.01], "O212": [-2.44, -3.03, -3.04], "O181": [3.02, 2.86, 2.33], "O220": [-0.15, -4.71, -0.52], "Al163": [-0.38, -3.98, 2.68], "O205": [-3.07, -2.35, 2.97], "O213": [-0.69, 2.62, 4.01], "Al170": [-3.54, -3.04, -1.59], "O211": [1.27, -4.38, 2.35], "O180": [-4.48, -1.58, -2.27], "Al152": [2.31, 2.83, -4.13], "Al173": [2.41, 4.62, 2.38], "Al154": [-3.39, -2.06, -4.19], "O207": [-4.95, -4.05, -1.74], "Al176": [-5.25, -4.71, -4.44]}, "top, those over 0.1 Å from the start": {"H255": [0.0, 0.0, 0.0], "H254": [-0.62, 0.13], "O209": [0.88, 1.04, -0.1], "Al148": [-1.13, -0.79, -1.56], "Al178": [1.57, 0.89, -1.69], "O214": [0.14, 0.07, -2.56], "O243": [-0.45, -2.46, -1.46], "Al140": [0.1, -3.15, 0.05], "O246": [1.19, 2.96, -2.11], "O212": [-2.38, -2.86, -2.98], "O207": [-4.9, -4.07, -1.85]}, "end, those over 0.1 Å from the start": {"H255": [-1.06, -0.65, 1.63], "H254": [-1.68, -0.24, 1.54], "O209": [0.52, -0.24], "Al148": [-1.41, -1.07, -1.93], "Al167": [0.47, 1.65, 1.14], "Al178": [1.36, 0.31, -1.65], "O214": [0.01, -0.25, -2.73], "O243": [-0.47, -2.55, -1.34], "O127": [-2.44, 0.42, -1.63], "Al140": [0.15, -3.19, 0.15], "O198": [2.88, -0.57, -1.23], "O234": [1.84, -2.82, 0.25], "O123": [-1.06, -3.09, 1.39], "O246": [1.16, 3.27, -2.32], "O116": [1.16, 3.33, 0.62], "Al132": [-0.54, 4.07, 0.44], "Al145": [-1.08, -4.21, -1.76], "O212": [-2.34, -2.33, -2.96], "O220": [-0.08, -4.86, -0.4], "Al163": [-0.35, -4.07, 2.76], "Al170": [-3.54, -2.95, -1.67], "O180": [-4.65, -1.57, -2.12], "Al152": [2.13, 2.77, -3.92], "Al173": [2.52, 4.64, 2.47], "Al154": [-3.4, -1.95, -4.35], "O207": [-4.78, -4.12, -2.16], "Al176": [-5.21, -4.69, -4.17]}}, "other_routes_in_r²SCAN": ["Its top lies 0.16 eV over the given one's.", "Its start relaxed to quite another structure."], "run_times": ["r²SCAN relaxation in our DFT code (253 atoms): 73 s on 16 vCPUs (AMD EPYC).", "r²SCAN single point with a search for lower states in our DFT code, 4 runs (253 to 254 atoms): 106 to 178 s each on 16 vCPUs (AMD EPYC, Intel Xeon 6975P-C).", "sketches of the reaction's routes from a model of springs: 5 s on 2 vCPUs (AMD EPYC).", "searches for saddles and their ends with a learned potential, and not DFT (254 atoms): 105 s on one shared H100.", "r²SCAN single point in our DFT code, 4 runs (254 atoms): 46 to 122 s each on 16 vCPUs (AMD EPYC, Intel Xeon).", "r²SCAN relaxation of a reaction's end in our DFT code, 8 runs (254 atoms): 74 to 390 s each on 16 vCPUs (AMD EPYC, Intel Xeon).", "r²SCAN elastic band in our DFT code, 2 runs (254 atoms): 1,015 to 1,575 s each on 16 vCPUs (AMD EPYC, Intel Xeon Platinum 8488C).", "HSE06 relaxation in our DFT code (253 atoms): 286 s on 16 vCPUs (AMD EPYC).", "HSE06 single point with a search for lower states in our DFT code (253 atoms): 45 s on one H200.", "HSE06 relaxation of a reaction's end in our DFT code, 2 runs (254 atoms): 391 to 1,177 s each on 16 vCPUs (Intel Xeon).", "HSE06 elastic band in our DFT code (254 atoms): 2,932 s on 32 vCPUs (Intel Xeon).", "HSE06 single point with a search for lower states in our DFT code, 3 runs (254 atoms): 556 to 827 s each on 32 vCPUs (AMD EPYC).", "HISS single point with a search for lower states in our DFT code, 3 runs (254 atoms): 554 to 1,321 s each on 32 vCPUs (AMD EPYC, Intel Xeon).", "HISS single point with a search for lower states in our DFT code (253 atoms): 56 s on one H200.", "r²SCAN displacements of hydrogen in our DFT code, 3 runs (254 atoms): 245 to 638 s each on 16 vCPUs (AMD EPYC, Intel Xeon)."]}